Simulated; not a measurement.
{"series": "Films of LuOs2Si2 (space group I4/mmm) with diffuse faces", "what_changes": "the face and the current's direction", "about": "These values are gathered from the members' own records, and the series may have further members that aren't given here. A pair of members is compared in the methods that have both. The methods disagree on it if two put it in opposite orders, each by more than any stated margin, and it's otherwise too close to tell if one is within that margin. Signs are counted likewise. A percentage is null where the mean size is within the margin. Agreement between methods doesn't show that they're right.", "quantities": [{"quantity": "the resistivity at 10 nm and 295 K, in µΩ cm", "methods_and_checks": ["Plane-wave PAW DFT, on perfect crystals, each at its functional's own 0 K lattice. Each film or square line is a flawless single crystal at 295 K, with the bulk's bands, and with walls that are assumed to scatter every electron diffusely. Grain boundaries, liners, surface states and confinement are left out, so the narrowest widths only show that model's limit. It's solved in the relaxation-time approximation, in which each state takes the transport time of the nearest patch of the Fermi surface in the bulk's full Boltzmann solution for scattering by phonons. A mean is over 192 evenly spread orientations, as for long grains in series. This model passed its lab check on elemental metals' films. With diffuse faces the main method differed from 16 measured rises in resistivity of thin single-crystal films, of 6 elemental metals and nearly all from one laboratory, by 39% on average (12 too low), where our limit for passing is 50%, and gave about half of the one magnet's. It differed from 12 less certain values by a factor of 1.5 on average. An earlier study of this model missed a stricter limit on more films. Lines are unchecked. No compound has a firm check. The indices count a conventional cell whose a, b and c are 4.14, 4.14 and 9.48 Å."], "members": [{"member": "(001), with the current along [100]", "r²SCAN": 26.1, "PBEsol": 22.1, "RPBE": 25.7, "r²SCAN with spin–orbit coupling": 32.4}, {"member": "(001), with the current at right angles to [100]", "r²SCAN": 26.1, "PBEsol": 22.1, "RPBE": 25.7, "r²SCAN with spin–orbit coupling": 32.4}, {"member": "(100), with the current along [010]", "r²SCAN": 29.9, "PBEsol": 25.3, "RPBE": 29.5, "r²SCAN with spin–orbit coupling": 36.1}, {"member": "(100), with the current at right angles to [010]", "r²SCAN": 21.1, "PBEsol": 17.9, "RPBE": 21.4, "r²SCAN with spin–orbit coupling": 26.4}, {"member": "(110), with the current along [1-11]", "r²SCAN": 22.4, "PBEsol": 19.3, "RPBE": 22.7, "r²SCAN with spin–orbit coupling": 27.9}, {"member": "(110), with the current at right angles to [1-11]", "r²SCAN": 24.5, "PBEsol": 21.6, "RPBE": 24.9, "r²SCAN with spin–orbit coupling": 30.0}, {"member": "(101), with the current along [010]", "r²SCAN": 29.7, "PBEsol": 25.3, "RPBE": 29.4, "r²SCAN with spin–orbit coupling": 36.1}, {"member": "(101), with the current at right angles to [010]", "r²SCAN": 22.8, "PBEsol": 19.6, "RPBE": 23.1, "r²SCAN with spin–orbit coupling": 27.8}, {"member": "(111), with the current along [1-10]", "r²SCAN": 25.9, "PBEsol": 22.9, "RPBE": 26.2, "r²SCAN with spin–orbit coupling": 31.4}, {"member": "(111), with the current at right angles to [1-10]", "r²SCAN": 22.0, "PBEsol": 18.8, "RPBE": 22.3, "r²SCAN with spin–orbit coupling": 27.1}], "agreement": {"margin": 0.3, "all methods": {"on_each_member's_sign": {"agree": 10, "disagree": 0}, "on_each_pair's_order": {"agree": 40, "disagree": 2, "too_close_to_tell": 3}}, "PBEsol against r²SCAN": {"on_each_member's_sign": {"agree": 10, "disagree": 0}, "on_each_pair's_order": {"agree": 40, "disagree": 0, "too_close_to_tell": 5}, "mean_difference": -3.56, "mean_absolute_difference_as_percent_of_the_mean_size": 14.2, "mean_absolute_difference_in_changes_between_members_as_percent_of_their_mean_size": 19.6}, "RPBE against r²SCAN": {"on_each_member's_sign": {"agree": 10, "disagree": 0}, "on_each_pair's_order": {"agree": 41, "disagree": 0, "too_close_to_tell": 4}, "mean_difference": 0.04, "mean_absolute_difference_as_percent_of_the_mean_size": 1.4, "mean_absolute_difference_in_changes_between_members_as_percent_of_their_mean_size": 10.7}, "r²SCAN with spin–orbit coupling against r²SCAN": {"on_each_member's_sign": {"agree": 10, "disagree": 0}, "on_each_pair's_order": {"agree": 40, "disagree": 0, "too_close_to_tell": 5}, "mean_difference": 5.71, "mean_absolute_difference_as_percent_of_the_mean_size": 22.8, "mean_absolute_difference_in_changes_between_members_as_percent_of_their_mean_size": 17.2}}}]}